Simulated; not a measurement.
{"formula": "Ca2RhPtSn4", "space_group": "Amm2", "property": "Mössbauer parameters", "of": {"nucleus": "119Sn"}, "method": {"name": "r²SCAN", "program": "dft", "known_error": "In our tests its isomer shifts missed 27 measured ones by 0.12 mm/s on average, and its splittings were typically a quarter off, and too large for tin(II)."}, "notes": ["The parameters are for atoms at rest. Velocities are for the γ ray of 23.87 keV. The splitting has the sign of eQVzz, for the excited level's tabulated quadrupole moment Q of −132 mb (Stone, IAEA, INDC(NDS)-0833, 2021). A site's number counts its element's sites in the structure's order.", "The isomer shift is against CaSnO₃ or SnO₂, from the density at the nucleus by a straight line that is fitted to the measured shifts of 27 sites. How well it ranks similar crystals hasn't been tested.", "Spin–orbit coupling is left out, which can move the gradients at and beside Pt and Sn. In our tests it moved some heavy elements' by next to nothing, and Bi's in Bi₂Se₃ by over half."], "structure": {"cell": {"a": 7.573, "b": 4.359, "c": 10.965}, "sites": [["Ca", "2a", 0, 0, 0], ["Ca", "2b", 0.5, 0, 0.1346], ["Rh", "2a", 0, 0, 0.2754], ["Pt", "2b", 0.5, 0, 0.8575], ["Sn", "4c", 0.2006, 0, 0.7097], ["Sn", "4c", 0.2923, 0, 0.4212]], "relaxed_in": "r²SCAN", "starting_structure": "a calculated one from the Open Quantum Materials Database"}, "values": {"sites": {"Sn1": {"isomer_shift_mm_per_s": 1.92, "quadrupole_splitting_mm_per_s": -1.31, "Vzz_1e21_V_per_m2": 14.8, "asymmetry": 0.64, "Vzz_axis": "at 78° to its shortest bond (to Rh)"}, "Sn2": {"isomer_shift_mm_per_s": 1.94, "quadrupole_splitting_mm_per_s": -0.97, "Vzz_1e21_V_per_m2": 11.7, "asymmetry": 0.01, "Vzz_axis": "at 64° to its shortest bond (to Rh)"}}, "mean_isomer_shift_mm_per_s": 1.93}, "ground_state": {"method": "r²SCAN", "program": "dft", "energy_above_hull_meV_per_atom": 0, "magnetic_order": "none"}, "notes_on_the_results": {"notes": ["By Löwdin's projections, Sn1's valence shell holds 1.41 s and 2.80 p electrons, of which the p orbital along the axis of Vzz holds 0.83 electrons, and the two across it 0.99 each on average; Sn2's valence shell holds 1.43 s and 2.80 p electrons, of which the p orbital along the axis of Vzz holds 0.84 electrons, and the two across it 0.98 each on average. These counts move charge from anions to cations, so they compare only between sites with like neighbours, and to about 0.03 electron. In our tests an imbalance of under 0.2 electron followed the gradient poorly. In a few test crystals an s electron was worth about +3.6 mm/s of shift, and a p electron −0.4."]}, "run_times": {"this_property": ["r²SCAN single point with electric field gradients, 2 runs (8 atoms): 22 s (1,080 k-points) and 32 s (2,240 k-points) on 16 vCPUs (AMD EPYC).", "r²SCAN single point (8 atoms, 540 k-points): 50 s on 4 vCPUs (AMD EPYC).", "Together these used 18 vCPU-minutes."]}}